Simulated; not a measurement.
{"formula": "BaSi2O5", "space_group": "Pnma", "property": "relaxed structure and ground state", "method": {"name": "BLYP", "program": "dft", "in_general": "The crystal is relaxed with density functional theory in a plane-wave PAW code, using BLYP, a GGA functional, with spin. DFT starts from a learned potential's guess (PET-MAD or PET-OMat) where that lies near the starting structure, and from the starting structure too where the guess goes far. A few collinear magnetic orders are tried wherever a moment survives, and the relaxation keeps the starting symmetry unless such an order lowers it. All this is at 0 K, for perfectly ordered crystals, without zero-point energy, spin–orbit coupling, a Hubbard U or long-range dispersion forces."}, "values": {"volume_Å3_per_atom": 16.16, "density_g_per_cm3": 3.51, "formation_energy_eV_per_atom": -3.019, "band_gap_eV": 4.75, "least_direct_gap_eV": 4.93, "magnetic_order": "none"}, "structure": {"cell": {"a": 13.825, "b": 7.851, "c": 4.763}, "sites": [["Ba", "4c", 0.045, 0.25, 0.2096], ["Si", "8d", 0.1843, 0.548, 0.6531], ["O", "4c", 0.3362, 0.25, 0.0727], ["O", "8d", 0.0875, 0.0366, 0.7695], ["O", "8d", 0.219, 0.0477, 0.3595]], "relaxed_in": "BLYP", "starting_structure": "a measured one from the Crystallography Open Database", "before_relaxation": {"space_group": "Pnma", "cell": {"a": 13.53, "b": 7.69, "c": 4.63}, "sites": [["Ba", "4c", 0.045, 0.25, 0.213], ["Si", "8d", 0.183, 0.55, 0.637], ["O", "4c", 0.348, 0.25, 0.02], ["O", "8d", 0.084, 0.03, 0.772], ["O", "8d", 0.22, 0.06, 0.354]]}}, "measured": ["Measured at an unlisted temperature: a = 13.530 Å, b = 7.690 Å and c = 4.630 Å (Douglass, American Mineralogist 43, 517, 1958; COD 9000082). The relaxed volume is 7.3% larger. In the measured cell, the relaxed fractional coordinates put every atom within 0.30 Å of its measured place."], "notes_on_the_results": {"notes": ["Relaxed BaSi₂O₅: space group Pnma, 32 atoms in the primitive cell, 16.16 Å³ per atom, 3.51 g/cm³", "Neighbours: Ba has 9 O at 2.75 to 3.20 Å. Si has 4 O (1 at 1.59 and 3 at 1.66 Å) [SiO₄ tetrahedron, angles 105 to 118°]. O1 has 2 Si at 1.66 Å (147° apart) and 1 Ba at 3.07 Å. O2 has 1 Si at 1.59 Å and 3 Ba (1 at 2.75, 1 at 2.90 and 1 at 3.20 Å). O3 has 2 Si at 1.66 Å (137° apart) and 1 Ba at 2.97 Å. The shortest Si–Si distance is 3.09 Å and Ba–Si 3.60 Å.", "DFT ends in this structure both from the starting structure and from a learned potential's guess.", "Formation energy: −3.019 eV per atom, from bcc Ba (space group Im-3m), Si (space group Fd-3m) and O₂ molecules.", "Magnetism: no moments survive from a start with parallel spins.", "Band gap (BLYP): 4.75 eV, indirect, from the zone-boundary point k = (0, 0.5, 0) to Γ. The least direct gap is 4.93 eV, at Γ. Here k is in the reciprocal axes of the conventional cell."]}, "run_times": {"this_calculation": ["The learned potential PET-MAD, first guess at the structure, which DFT may not use (32 atoms): 14 s on 4 vCPUs (AMD EPYC).", "BLYP single point, 3 runs (32 atoms): from 19 s (24 k-points, spin-polarised) to 20 s (72 k-points) on 4 vCPUs (AMD EPYC), summing to 59 s.", "BLYP relaxation (32 atoms, 24 k-points, 9 steps): 48 s on 16 vCPUs (Intel Xeon).", "BLYP relaxation (32 atoms, 12 k-points, 7 steps): 16 s on 4 vCPUs (AMD EPYC).", "BLYP single point with band energies (32 atoms, 24 k-points, bands at 45 k-points): 26 s on 16 vCPUs (Intel Xeon).", "BLYP single point with band energies (32 atoms, 24 k-points, bands at 8 k-points): 13 s on 4 vCPUs (AMD EPYC).", "Together these used 27 vCPU-minutes."]}}